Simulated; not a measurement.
{"formula": "Cs2AgSbCl6", "space_group": "Fm-3m", "property": "a U for most anions' p and metals' d shells, and the gap", "method": {"name": "ACBN0, starting from the crystal as relaxed in r²SCAN+rVV10", "program": "Octopus 16.4; Quantum ESPRESSO 7.5", "run_in": "PBEsol+U by ACBN0", "as_run": ["Octopus calculated a U, less its J, for each shell below, from its own orbitals and occupations by ACBN0, self-consistently in PBEsol, without spin or spin–orbit coupling and with no atom moved."], "by_quantity": ["band gap: PBEsol with ACBN0's U's"], "in_general": "ACBN0 gives most anions' p shells and most metals' filled or filling d shells a U, from their Hartree–Fock energy, self-consistently in PBEsol without spin–orbit coupling. Its orbitals aren't orthogonalised, which can change gaps by 1 eV. A magnet starts from its ground state's order, and its orbitals' states aren't searched. On 67 crystals, four magnetic, our tests missed measured gaps by 0.5 eV on average, and by up to 2.4. Octopus calculates the U's and the bands, and Quantum ESPRESSO checks the gap with the same U's. Our own scripts read the gaps from them."}, "notes": ["Octopus calculated a U, less its J, for each shell below, from its own orbitals and occupations by ACBN0, self-consistently in PBEsol, without spin or spin–orbit coupling and with no atom moved.", "Hubbard U: Ag 4d 3.33, Sb 4d 18.28 and Cl 3p 4.52 eV. No other shell gets one. A state counts towards a U by its share on that shell, so the U is smaller, often by half, where the shell's band mixes with another.", "The band edges were sought on the k-mesh, and at the ground state's own edges and nearest valleys."], "values": {"band_gap_by_ACBN0_in_eV": 1.91, "mean_U_of_the_most_electronegative_anion's_p_shell_by_ACBN0_in_eV": 4.5}, "structure": {"cell": {"a": 10.616}, "sites": [["Cs", "8c", 0.25, 0.25, 0.25], ["Ag", "4a", 0, 0, 0], ["Sb", "4b", 0.5, 0.5, 0.5], ["Cl", "24e", 0.2512, 0, 0]], "relaxed_in": "r²SCAN+rVV10", "starting_structure": "a measured one from the Crystallography Open Database"}, "notes_on_the_results": {"notes": ["Band gap: those U's give 1.91 eV (Quantum ESPRESSO, which checks it, gives 1.91 eV). It is indirect, and the least direct one is 2.99 eV. In plain PBEsol, on the same structure, the gap is 1.12 eV."]}, "run_times": {"this_calculation": ["Octopus, PBEsol ACBN0 self-consistent DFT+U ground state with a second run without U (10 atoms, 2×2×2 k-mesh, 44×44×44 real-space grid): 16 min on 16 vCPUs (AMD EPYC)."]}}